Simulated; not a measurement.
{"formula": "TiV2Au", "space_group": "P4_2/mmc", "property": "Mössbauer parameters", "of": {"nucleus": "197Au"}, "method": {"name": "r²SCAN", "program": "dft", "known_error": "Those of linear gold(I) were 11 to 38% too small, and those of square-planar gold(III) up to 1.9 mm/s off, most of all where the measured one is near zero. These runs use the DFT code's usual PAW data, as the ground state did."}, "notes": ["The hyperfine field rests on the calculated magnetic order, leaves out its orbital and dipolar parts, which can be as large, and isn't given as a value. It has hardly been tested at this nucleus, and may be several times off.", "Spin–orbit coupling is left out, which can move the gradients at and beside Au. In our tests it moved some heavy elements' by next to nothing, and Bi's in Bi₂Se₃ by over half.", "The gradients are those of the magnetic state, whose order, uneven filling of the orbitals or slight distortion can give a site a gradient or an asymmetry that the structure's symmetry forbids.", "The line was fitted to shifts from −1.47 to +2.45 mm/s, so one outside that range may be further off.", "The remaining notes are on the crystal's structure and ground state.", "r²SCAN can give a metal moments that are too large, or that the real one lacks, and can choose the wrong order."], "structure": {"cell": {"a": 4.948, "c": 4.99}, "sites": [["Ti", "2e", 0, 0, 0.25], ["V", "4k", 0.249, 0.5, 0.5], ["Au", "2c", 0, 0.5, 0]], "relaxed_in": "r²SCAN", "starting_structure": "a calculated one from the Open Quantum Materials Database"}, "values": {"sites": {"Au": {"isomer_shift_mm_per_s": null, "quadrupole_splitting_mm_per_s": -0.31, "Vzz_1e21_V_per_m2": -2.72, "asymmetry": 0.71, "Vzz_axis": "at right angles to c", "contact_hyperfine_field_T": null}}}, "ground_state": {"method": "r²SCAN", "program": "dft", "energy_above_hull_meV_per_atom": null, "magnetic_order": "antiferromagnetic"}, "notes_on_the_results": {"notes": ["The parameters are for atoms at rest. Velocities are for the γ ray of 77.3 keV. The splitting has the sign of eQVzz, for the ground level's tabulated quadrupole moment Q of +547 mb (Stone, IAEA, INDC(NDS)-0833, 2021).", "At Au the isomer shift comes out as +5.97 mm/s.", "At Au the calculation gives a contact hyperfine field of zero.", "By Löwdin's projections in the DFT code, Au's d orbitals hold 9.45 electrons, and dxy + dx²−y² − (dxz + dyz)/2 − dz² is 0.00, with z along the axis of Vzz. These counts move charge from anions to cations, so they compare only between sites with like neighbours, and to about 0.03 electron. A positive imbalance makes Vzz more positive, but uneven p orbitals, which aren't counted, often outweigh it.", "The isomer shift is against a source in Pt, from the density at the nucleus by a straight line that is fitted to the measured shifts of 12 sites. It misses those by nearly a fifth of their range, so the shift isn't given as a value.", "The remaining notes are on the crystal's structure and ground state.", "We don't give the energy above the hull, which is in doubt."]}, "run_times": {"this_property": ["r²SCAN single point with electric field gradients (8 atoms, 3,240 k-points, spin-polarised): 1.8 min on 16 vCPUs (Intel Xeon).", "r²SCAN single point with electric field gradients on a coarser k-mesh as a check (8 atoms, 1,458 k-points, spin-polarised): 2.8 min on 16 vCPUs (Intel Xeon).", "r²SCAN single point (8 atoms, 700 k-points, spin-polarised): 70 s on 16 vCPUs (Intel Xeon).", "Together these used 93 vCPU-minutes."]}}